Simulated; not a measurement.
{"step": "SiCl4* → SiCl3* + Cl*", "face": "tetragonal MoSi₂(110)", "about": "Part of a network of reactions for the thermal atomic layer deposition of MoSi2 on itself. The slab was cut from the crystal at rev-vdW-DF2's lattice (a = 3.215, c = 7.867 Å), and is 6.8 Å thick, with its lowest 50% of atoms held and Mo and Si outermost. In rev-vdW-DF2 its surface energy is 8% above that of the lowest face that was tried, (112), at chemical potentials midway between those of the film's equilibria with its two neighbouring solids. In rev-vdW-DF2's tests of this slab with Cl, CO and an adatom, a finer k-mesh than the energies' moved an energy of adsorption by up to 0.005 eV (0.2%), a wider cell (where the site was the same) by 0.007 eV (0.3%), and more held layers by 0.04 eV (2.1%), where the percentages are of those energies' mean size. The film is taken to be this form of the crystal, though it may grow in another, or be amorphous.", "method": "Plane-wave PAW DFT in our DFT code. rev-vdW-DF2 made the structures and vibrations, from starts that learned potentials proposed, and r²SCAN+rVV10, optB88-vdW and RPBE are single points on those structures. optB88-vdW is close kin to rev-vdW-DF2, so their agreement shows little, and RPBE has no dispersion, so it binds large fragments too weakly. A star marks what is adsorbed. Each fragment is alone in its cell on a clean face, where a film that grows is crowded and rough. Energies are electronic, with no zero-point energy unless they say so. The slab is Mo28Si56, with its lowest 42 atoms held, in a cell of 1.25 nm² by 25 Å, with a dipole correction. Its k-mesh is 2×2 shifted for structures and 3×3 for energies, which are extrapolated from a Gaussian smearing of 0.2 eV. Each energy had a search for lower electronic states. rev-vdW-DF2's also tested for a magnet, and the other methods have spin only where it found one. Wavenumbers are with the slab held still, so by the reduced mass the stretch of a bond to one of its atoms is too low, by up to about half where that atom is much the lighter. Reactants and products are each at their lowest found, and apart, from runs that aren't among those timed here. For a metal complex that any cycle doses, a whole silane, H2, O2, O3 and N2O, that is only among the forms in which it lands from the gas. Free molecules and solids were relaxed in rev-vdW-DF2 too, in cells and meshes of their own, and each method has one cutoff for them and the slab. Atoms count as bonded within 1.22 times the sum of their covalent radii plus 0.1 Å, and hollows of different stacking aren't told apart.", "search": "The learned potential PET-MAD began 18 scans and 40 guesses with the bonds half made, and refined the lowest, which it also tried at 24 other places. Another learned potential climbed from 32 copies of the lowest tops. DFT tried 2 of the lowest paths, and a lower one may exist. Moves between sites and conformers are taken to be faster than the step. One calculator jumped between all these structures, which is the likely cause of any warning on its trajectory's energy.", "known_errors": ["Against 15 barriers of small molecules on Ru, Rh, Ir and NiAl, derived from measurements (three are those of functionals that match molecular beams, one of them RPBE), the mean absolute error was 0.41 eV (46% of the mean size) in rev-vdW-DF2, 0.50 (55%) in r²SCAN+rVV10, 0.35 (39%) in optB88-vdW and 0.16 (18%) in RPBE. On average rev-vdW-DF2 put the 7 from the gas 0.56 eV (77%) too low, the 5 splittings on the surface 0.29 eV (31%) too low and the 3 recombinations 0.28 eV (22%) too high. In rev-vdW-DF2, 29 differences between them of over 0.2 eV (0.87 on average) were 58% off, and 86% had the right sign. So rev-vdW-DF2 missed our pass mark (0.2 eV and 25%, with differences under 50% off and 85% right in sign). RPBE met it. Trends between faces are barely tested. No measured case had a halogen, a precursor or a large ligand, or was on Mo or a silicide.", "A random 162 steps were searched again on PET-MAD alone, about three times as hard and from another seed. In rev-vdW-DF2 its top was over 0.1 eV lower (about 14% of a typical barrier) in 24, and that much higher in 11. Only 10 of the lower ones were converged saddles that lead to the products, and those were at most 0.5 eV lower.", "As a test of the program alone, VASP made r²SCAN+rVV10 single points on the same structures for 1099 steps of smaller fragments without spin. Its barriers differed from our DFT code's by a mean 0.004 eV (0.6% of their mean size), and by at most 0.03."], "outcome": "The top is a saddle that was converged on DFT's forces, with a negative curvature along its mode. DFT relaxations from its two sides gave the structures before and after it. Those could stop at 0.05 eV/Å, so either may be a shelf and no true minimum.", "top_above_the_reactants_eV": {"rev-vdW-DF2": 0.29, "r²SCAN+rVV10": 0.25, "optB88-vdW": 0.28, "RPBE": 0.25, "range": "0.04 eV, 15% of their mean size (0.04 eV without RPBE)"}, "top_above_the_free_molecule_eV": {"rev-vdW-DF2": -1.53, "r²SCAN+rVV10": -1.37, "optB88-vdW": -1.57, "RPBE": -0.12, "range": "1.45 eV, 126% of their mean size (0.20 eV without RPBE)", "signs": "agree"}, "reaction_energy_eV": {"rev-vdW-DF2": -0.46, "r²SCAN+rVV10": -0.47, "optB88-vdW": -0.45, "RPBE": -0.51, "range": "0.06 eV, 13% of their mean size (0.02 eV without RPBE)", "signs": "agree"}, "rates": {"about": "By transition-state theory, at kT/h over the highest in free energy of the top and the two sides, with no tunnelling, diffusion or count of equivalent paths. Where two fragments meet, a constant is per site, and is to be multiplied by both coverages. The adsorbate's atoms vibrate harmonically on a rigid slab, with imaginary modes and those under 50 cm⁻¹ raised to that, which understates the entropy of what is loosely bound.", "°C": [200, 300, 400], "forward": {"rev-vdW-DF2_zero_point_change_to_the_top_eV": 0.0, "rev-vdW-DF2_prefactor_over_the_top_at_300_°C_per_s": "3.0e+12", "log10_rate_constant_per_s": {"rev-vdW-DF2": [9.4, 9.9, 10.3], "r²SCAN+rVV10": [9.8, 10.3, 10.6], "optB88-vdW": [9.5, 10.0, 10.4], "RPBE": [9.8, 10.3, 10.6], "range": [0.4, 0.4, 0.3], "range_without_RPBE": [0.4, 0.4, 0.3]}}, "backward": {"rev-vdW-DF2_zero_point_change_to_the_top_eV": 0.01, "rev-vdW-DF2_prefactor_over_the_top_at_300_°C_per_s": "2.4e+12", "log10_rate_constant_per_s": {"rev-vdW-DF2": [4.3, 5.7, 6.7], "r²SCAN+rVV10": [4.6, 5.9, 6.9], "optB88-vdW": [4.5, 5.9, 6.8], "RPBE": [4.3, 5.7, 6.7], "range": [0.3, 0.2, 0.2], "range_without_RPBE": [0.3, 0.2, 0.2]}}, "from_the_gas": {"about": "Of an ideal gas that is trapped at every collision, and then either leaves or takes this step, on 15 sites a nm².", "collisions_per_site_and_s_at_10_Pa": [6200.0, 5600.0, 5200.0], "log10_chance_per_collision": {"rev-vdW-DF2": [0.0, 0.0, 0.0], "r²SCAN+rVV10": [0.0, 0.0, 0.0], "optB88-vdW": [0.0, 0.0, 0.0], "RPBE": [-2.6, -2.7, -2.7], "range": [2.6, 2.7, 2.7], "range_without_RPBE": [0.0, 0.0, 0.0]}}}, "in_rev-vdW-DF2": {"apart": {"SiCl4*": "Cl to 1 Mo (×3); Si to 1 Si", "Cl*": "Cl to 1 Mo", "SiCl3*": "Cl to 1 Mo (×2); Si to 1 Mo and 1 Si"}, "along_the_path": {"before": {"eV_against_the_top_on_the_structures_mesh": -0.31, "parting_Si2–Cl3_Å": 2.4, "bonded": "Cl to 1 Mo (×3); Si to 1 Si"}, "top": {"eV_against_the_top_on_the_structures_mesh": 0.0, "parting_Si2–Cl3_Å": 4.05, "bonded": "Cl to 1 Mo (×2); Si to 1 Si; Cl to 1 Mo and 1 Si"}, "after": {"eV_against_the_top_on_the_structures_mesh": -0.01, "parting_Si2–Cl3_Å": 4.31, "bonded": "Cl to 1 Mo (×2); Si to 1 Si; Cl to 1 Mo and 1 Si"}}, "at_the_top": {"bonds_to_the_slab_Å": {"Cl1–Mo(s)": [2.69], "Si2–Si(s)": [2.32], "Cl3–Mo(s)": [2.52], "Cl3–Si(s)": [2.69], "Cl4–Mo(s)": [2.72]}, "own_bonds_Å": {"Cl1–Si2": 2.18, "Si2–Cl4": 2.19, "Si2–Cl5": 2.06}, "bader_charge_e": -1.12, "bader_charges_e": {"Cl1": -0.69, "Si2": 1.56, "Cl3": -0.59, "Cl4": -0.69, "Cl5": -0.7}, "work_function_eV": {"clean": 4.45, "with_it": 4.82}, "d_band_centre_of_the_bonded_atoms_when_clean_eV": -0.11, "largest_move_of_a_slab_atom_Å": 0.17, "wavenumbers_cm-1": "31i 50 57 73 75 87 133 139 166 176 224 227 382 398 542", "structure_Å": "Cl1 0.00 0.00 2.58; Si2 -1.26 -1.77 2.41; Cl3 0.11 -5.58 2.23; Cl4 -3.37 -1.25 2.63; Cl5 -0.84 -2.82 4.13; Mo(s) 0.55 -0.03 -0.05; Si(s) -1.12 -2.17 0.12; Si(s) 0.56 -7.08 0.04; Mo(s) -0.26 -4.60 -0.06; Mo(s) -3.72 -1.53 -0.05"}}, "run_times": ["a search for a fragment's poses with the learned potential PET-MAD (89 atoms): 1,124 s on 16 vCPUs (Intel Xeon).", "a search for a step's saddles with the learned potential PET-MAD (89 atoms): 1,565 s on 16 vCPUs (Intel Xeon).", "rev-vdW-DF2 search for a saddle and its ends in our DFT code, with the learned potential PET-MAD choosing the steps (89 atoms): 403 s on 16 vCPUs (AMD EPYC).", "rev-vdW-DF2 relaxation of a slab in our DFT code (84 atoms): 23 s on 16 vCPUs (AMD EPYC).", "rev-vdW-DF2 single point on a slab in our DFT code, with a search for lower electronic states, 3 runs (84 to 89 atoms): 23 to 313 s each on 16 vCPUs (AMD EPYC).", "r²SCAN+rVV10 single point on a slab in our DFT code, with a search for lower electronic states, 2 runs (84 to 89 atoms): 89 to 152 s each on 16 vCPUs (AMD EPYC, Intel Xeon).", "optB88-vdW single point on a slab in our DFT code, with a search for lower electronic states, 2 runs (84 to 89 atoms): 34 to 68 s each on 16 vCPUs (AMD EPYC, Intel Xeon).", "RPBE single point on a slab in our DFT code, with a search for lower electronic states, 2 runs (84 to 89 atoms): 37 to 48 s each on 16 vCPUs (AMD EPYC).", "searches for saddles and their ends with a learned potential, and not DFT (89 atoms): 29 s on one shared H100.", "rev-vdW-DF2 force constants of an adsorbate by finite differences in our DFT code (89 atoms): 539 s on 16 vCPUs (Intel Xeon)."]}